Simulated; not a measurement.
{"formula": "MnAlCl5", "space_group": "C2/c", "property": "magnetocrystalline anisotropy and orbital moments", "method": {"name": "r²SCAN with spin–orbit coupling, in the projected form, by second variation, without the spins' canting", "program": "dft", "known_error": "On insulators with first-row d³ or high-spin d⁵ ions in our tests, it missed the measured anisotropy by up to 0.35 meV per magnetic atom. On eight of those in the DFT code, second variation missed by up to 0.13 meV, which was half of that crystal's measured value, and gave the wrong sign for one with a tiny anisotropy. r²SCAN has no unique form for spins that can tilt. On 60 random magnets with small cells, in the DFT code but with older PAW data and coarser k-meshes, the spin–orbit part in its multicollinear form, which we trust less, differed from the projected form's by a median of 21%, and had the other sign for 6."}, "notes": ["These values belong to the calculated collinear order, which may well not be the real one, and another order would have others.", "Spin–orbit coupling is added to the collinear state by second variation. In r²SCAN the spin moments within atomic spheres are Mn ±4.38 μB. This calculation leaves out the U, so its moments and gap differ from the ground state's. Without spin–orbit coupling, and on a rough k-mesh, the gap is about 3.6 eV.", "The anisotropy is for 0 K, and includes the dipolar energy. We haven't tested the orbital moments against measurements.", "The remaining notes are on the crystal's structure and ground state.", "In our tests on five chlorides and bromides, the gap in r²SCAN with a U was up to 1.5 eV too narrow.", "r²SCAN+U+rVV10 can choose the wrong magnetic order, or give one to a crystal that really has none."], "caution": "Some of these results are doubtful; see the notes after them.", "values": {"anisotropy_constant_MJ_per_m3": 0.0063, "anisotropy_energy_meV_per_magnetic_atom": 0.0071, "easy_axis": "b", "hard_axis": "[0.06 0 1]", "direction_is_clear_of_the_known_error": false, "orbital_moments_μB": {"spins along b": {"Mn": 0.005}, "spins along [1 0 0.44]": {"Mn": 0.005}}}, "structure": {"cell": {"a": 9.653, "b": 9.188, "c": 9.296, "beta": 118.54}, "sites": [["Mn", "4a", 0, 0, 0], ["Al", "4e", 0, 0.4045, 0.25], ["Cl", "4e", 0, 0.924, 0.25], ["Cl", "8f", 0.0256, 0.2786, 0.4557], ["Cl", "8f", 0.1986, 0.4503, 0.8388]], "relaxed_in": "r²SCAN+U+rVV10 (U = 1.7 eV on Mn)", "starting_structure": "a calculated one from the Alexandria database"}, "ground_state": {"method": "r²SCAN+U+rVV10", "program": "dft", "energy_above_hull_meV_per_atom": 60, "magnetic_order": "antiferromagnetic"}, "notes_on_the_results": {"notes": ["In the calculated order, spins are opposed in all of the Mn–Mn pairs at 4.65 Å and in half at 6.67 Å. The real crystal's pattern can be another.", "The easiest direction comes out as b. Spins along [1 0 0.44] cost 0.0071 meV per magnetic atom more, and along [0.06 0 1], the hardest, 0.0948. The barrier between the first two is K = 0.0063 MJ/m³. K is less than semilocal functionals usually miss by in an insulator, so which direction is easier isn't settled.", "In meV per magnetic atom, the energy along [1 0 0.44] less that along b is made of +0.0061 from spin–orbit coupling in second variation and +0.0010 from the dipolar fields between the atoms (without a sample's shape). Half the change in each element's spin–orbit energy is Mn +0.0014, Al +0.0002, Cl +0.0043. That splits what two elements cause together equally between them, and would add up to the first part if second order were exact.", "Orbital moments are means over a site's atoms, projected on orthogonalised (Löwdin) atomic orbitals, in second variation, and positive where parallel to the atom's spin.", "The dipolar part is summed over the spin density of the run without spin–orbit coupling. It leaves out each atom's field on itself, taking an atom to be all the points that lie nearest to it. With touching spheres as the atoms, it would be +0.0009 meV per magnetic atom, in place of +0.0010.", "In its projected form, r²SCAN sees the spin density only along the direction that is being tested, so a tilt of the spins away from that direction has no exchange field. Symmetry lets the spins cant when they lie along some of these directions. The projected form leaves out the energy of that canting, which can exceed the whole anisotropy, and reverse its sign. Second variation in the multicollinear form, which includes canting but can also give an ion a false anisotropy, above all one of spin ½, would make the whole energy along [1 0 0.44] less that along b +0.0074 meV per magnetic atom, in place of +0.0071.", "The finest k-mesh has 360 points, with a smearing of 0.05 eV. The directions are compared by their free energies at that smearing. The PAW data and the cutoff, of 528 eV, are the defaults of the DFT code."]}, "run_times": {"this_property": ["r²SCAN single point (14 atoms, 45 k-points, spin-polarised): 37 s on 4 vCPUs (Intel Xeon).", "NumPy and SciPy, dipolar sum over the spin density: 16 s on 4 vCPUs (Intel Xeon).", "r²SCAN single point with force-theorem magnetic anisotropy, continued from the converged state, 2 runs (14 atoms, 45 k-points, 360-point k-mesh for the non-self-consistent bands, spin-polarised): 5.0 to 6.6 min each on 4 vCPUs (Intel Xeon).", "Together these used 50 vCPU-minutes."]}}